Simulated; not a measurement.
{"formula": "Ag5GaAl2", "space_group": "Pbam", "property": "relaxed structure and formation energy", "method": {"name": "r²SCAN", "program": "dft", "known_error": "On alloys and other crystals with few anions or none in our tests, it missed measured formation enthalpies by 0.05 eV per atom and volumes by 1.5% on average. Its competing phases and elements may have used any of our builds. Put on one zero, their energies agreed within 0.13 meV per atom in nine of ten, but about one magnetic run in fifty ended in another state."}, "notes": ["The hull is built from a list of measured and predicted phases of these elements, in the same method. Most of those were relaxed by a learned potential and then loosely by DFT, which in a few left the potential's cell as it was.", "In our tests the cohesive energies of 22 transition metals missed by 0.4 eV per atom on average, and a compound carries its elements' errors in proportion.", "The states at the Fermi level are averaged over about 0.1 eV.", "A label such as Ag1 counts that element's sites, in the structure's order.", "The formation energy is relative to fcc Ag, α-Ga and fcc Al.", "Our list of phases has no other structure of this formula, so none was compared."], "values": {"formation_energy_eV_per_atom": 0.006, "energy_above_hull_meV_per_atom": 59, "cohesive_energy_eV_per_atom": 3.04, "band_gap_eV": 0.0, "states_at_fermi_level_per_eV_per_atom": 0.27, "unenhanced_sommerfeld_coefficient_mJ_per_K2_per_mol_of_atoms": 0.64, "density_g_per_cm3": 8.32, "volume_Å3_per_atom": 16.53, "magnetic_order": "none", "dimensions_of_bonding": 3, "is_polar": false, "nearest_neighbours_Å": {"Ag–Ga": 2.8, "Ag–Al": 2.81, "Ag–Ag": 2.85}, "neighbours": {"Ag1": "6 Ag (4 at 2.85 and 2 at 2.91 Å), 4 Al at 2.86 Å and 2 Ga at 2.87 Å [cuboctahedron]", "Ag2": "4 Al (2 at 2.81 and 2 at 2.84 Å), 1 Ga at 2.82 Å and 7 Ag (2 at 2.86, 2 at 2.87 and 3 at 2.91 Å) [cuboctahedron]", "Ag3": "2 Ga at 2.80 Å, 6 Ag (2 at 2.85, 2 at 2.86 and 2 at 2.91 Å) and 4 Al (3 at 2.87 and 1 at 2.88 Å) [cuboctahedron]", "Ga": "8 Ag (4 at 2.80, 2 at 2.82 and 2 at 2.87 Å) and 4 Al at 2.92 Å [cuboctahedron]", "Al": "10 Ag at 2.81 to 2.88 Å and 2 Ga at 2.92 Å [cuboctahedron]"}, "shortest_distances_of_other_pairs_Å": {"Al–Al": 3.97}, "lowest_mixture_of_other_formulas": [{"formula": "Ag3Al", "space_group": "R3", "share_of_atoms": 0.75, "formation_energy_eV_per_atom": -0.064, "structure_is_from": "the Materials Project"}, {"formula": "AgAl", "space_group": "Pmmn", "share_of_atoms": 0.125, "formation_energy_eV_per_atom": -0.043, "structure_is_from": "Alexandria"}, {"formula": "Ga", "share_of_atoms": 0.125}], "energy_above_that_mixture_meV_per_atom": 59}, "structure": {"cell": {"a": 5.743, "b": 11.468, "c": 4.016}, "sites": [["Ag", "2a", 0, 0, 0], ["Ag", "4g", 0.0079, 0.2541, 0], ["Ag", "4h", 0.2404, 0.6197, 0.5], ["Ga", "2c", 0, 0.5, 0], ["Al", "4h", 0.2394, 0.8697, 0.5]], "relaxed_in": "r²SCAN", "before_relaxation": {"source": "a calculated one from the Alexandria database", "space_group": "Pbam", "cell": {"a": 5.794, "b": 11.166, "c": 4.232}, "sites": [["Ag", "2a", 0, 0, 0], ["Ag", "4g", 0.0313, 0.2559, 0], ["Ag", "4h", 0.2226, 0.6178, 0.5], ["Ga", "2c", 0, 0.5, 0], ["Al", "4h", 0.2145, 0.8672, 0.5]]}}, "notes_on_the_results": {"notes": ["DFT reaches this structure both by itself and after a learned potential has taken the relaxation's first steps. No distortion of lower symmetry was looked for, except any that an order of spins or orbitals brings, so the crystal may be unstable against one.", "No lower state came from starting with parallel spins."]}, "run_times": {"relaxation_and_ground_state": ["The learned potential PET-MAD, first guess at the structure, which DFT may not use (16 atoms): 17 s on 4 vCPUs (AMD EPYC).", "r²SCAN single point, 3 runs (16 atoms): from 27 s (150 k-points, light settings) to 46 s (32 k-points, spin-polarised) on 4 vCPUs (Intel Xeon), summing to 1.9 min.", "r²SCAN single point, 3 runs (16 atoms): from 13 s (150 k-points, spin-polarised, light settings) to 15 s (324 k-points) on 16 vCPUs (Intel Xeon), summing to 41 s.", "r²SCAN relaxation, 5 runs (16 atoms): from 5 s (60 k-points, 2 steps) to 34 s (324 k-points, 7 steps) on 16 vCPUs, summing to 1.8 min.", "r²SCAN single point with band energies (16 atoms, 180 k-points, bands at 170 k-points): 60 s on 16 vCPUs (Intel Xeon).", "Together these used 64 vCPU-minutes."]}}